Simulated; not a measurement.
{"film": "Mo2N", "face": "β-Mo₂N(001)", "precursor": "MoF6", "co_reactants": ["NH3"], "about": "A calculated cycle of thermal atomic layer deposition (ALD), in growth on one face of the film itself, so it says nothing of nucleation on another material. Its values are calculated, and use a measurement only where they say so. The precursor and the process may never have been tried, and volatility wasn't calculated. * marks an adsorbed species, (g) a gas and (s) a solid. Formulas show which atoms are joined, and no multiple bonds.", "caveat": "In rev-vdW-DF2's tests of this slab with Cl, CO and an adatom, a finer k-mesh than the energies' moved an energy of adsorption by up to 0.03 eV (1.3%), a wider cell (where the site was the same) by 0.01 eV (0.4%), and more held layers by 0.01 eV (0.6%), where the percentages are of those energies' mean size. In rev-vdW-DF2 3.5% of the bulk crystal's phonon modes are imaginary, down to 125i cm⁻¹, so it may distort, though this slab didn't. By that functional's static energies this ending would take up more N wherever the film is stable, so a lone fragment here binds to a face that would probably be partly covered. Vibrations are taken on a rigid slab, so by the reduced mass the stretch of a bond to one of its N, other than H's, can be a quarter or more too low. The film is taken to be this form of the crystal, though it may grow in another, or be amorphous.", "series": ["Thermal ALD on β-Mo₂N(001) with NH3, in which the metal's precursor changes", "Thermal ALD on β-Mo₂N(001) from MoF6, in which the co-reactant changes", "Thermal ALD from MoF6 and NH3, in which the film or its face changes"], "conditions": "MoF6 at 10 Pa for 2 s, then NH3 at 100 Pa for 10 s, each followed by 5 s in vacuum.", "method": {"slab": "The slab was cut from the crystal at rev-vdW-DF2's lattice (a = 4.244, c = 7.987 Å), and is 10.3 Å thick, with its lowest 67% of atoms held and Mo and N outermost. In rev-vdW-DF2 it had the lowest surface energy of 12 endings with the film's own formula, of 8 low-index faces that aren't polar, each in its smallest cell.", "dft": "Plane-wave PAW DFT in our DFT code. Each adsorbed fragment and each step was calculated alone on a slab about 11 to 14 Å wide. Learned potentials proposed poses and paths, and rev-vdW-DF2 gave the structures and the adsorbates' harmonic vibrations. r²SCAN+rVV10, optB88-vdW and RPBE are single points on those. optB88-vdW is close kin to rev-vdW-DF2, so their agreement shows little. RPBE has no dispersion, and can leave a molecule unbound on those structures, which acts as a false barrier to its landing, so its kinetics means little for bulky precursors.", "network": "The steps were listed by rule: the loss of each ligand, the scissions of small fragments, chosen transfers of H and of ligands, and the ways to volatile products. A step outside that list may be faster. A metal complex or silane that any of our cycles doses is taken only in the pose in which it lands, even where a step makes it on the face. Some have a form that is lower by 0.2 to about 2 eV, so such a step can be far too slow. On a nitride the metal can also take one NH3, or a fragment of it, which may have fewer H as ligands leave. It keeps that while its other ligands leave in one assumed order. The metal and its N then join a nitride as at a kink, bare or with one adsorbed O, or in the further run with one halogen, and nitrides can grow in every run. No N bridges two adsorbed metal atoms, and the slab's own N can be bonded to, but leaves only by way of the solid. An amine or a hydrazine gives the metal N only by breaking on the face. For crowding, species with only N, H and the metal count as a co-reactant's, whichever reactant brought their N.", "rates": "Harmonic transition-state theory, on the adsorbates' own modes less a saddle's lowest, with those under 50 cm⁻¹ raised to that, and ideal gases with their full entropy. There's no tunnelling, and equivalent paths count once. Diffusion and a molecule's landing in its adsorbed state are assumed to have no barrier. An atom joins or leaves a solid, with no barrier, as a bare adatom. On a flat face a lone one usually lies well above the solid, so the last ligand may leave more easily at a real step or island. A metal atom can also do so with one of the face's O, as at a kink, and in a further run with one halogen. Either can give etching, which may or may not be real. Where DFT's layers of a compound film's own elements, or of Al or Zn, gather into islands, atoms also pass straight between those and the solids, which can speed etching as well as growth, though a step's values are a lone adatom's. Other atoms first have to leave theirs.", "simulation": "Our own mean-field rate equations, with 15 sites a nm² and nothing fitted to measurements, ran from the clean face for up to 100 cycles. Residues can go on building up for thousands, so even a growth that isn't marked as still changing may later fall, or stop. By-products never return, one with a metal, Si or B but no C or H leaves no faster than its vapour pressure in that functional allows (where it isn't also a reactant, and the calculated solids and 100 Pa of O2 can make it up; RPBE's is often many powers of ten above the others', and can give false etching), and the face keeps its structure. In a cycle, residues stay on top and block the face, and a solid that their chemical potentials favour is only noted. The precursor was also run by itself, on the steps that all its cycles on this face share, and once more with its metal's carbides, nitrides, oxides and phosphides free to grow and one atomic layer of the film within reach. Any carbon of its own can also become graphite, with no barrier, in a third such run, and in no other. In those three its own O, and its N except on a nitride, are crowded as its other fragments are. No other solid has a surface of its own, so the model can miss the growth of an oxide that ends a real window. The cycles ended sooner only where they repeated exactly, or were very slow to integrate. Any others are marked as still changing if their deposit varied by over 5% plus 0.005 atoms a nm² in the last 30, unless they swing. A swing's mean can depend on the time steps. The metal and each calculated compound of the film's two elements can grow, with no barrier to nucleation or to mixing, though a bare metal atom reaches a compound only through its pure solid, and one atomic layer of the earlier film can react in each cycle, or in the whole of a reactant's run by itself. Many windows rest on that depth. Bare foreign adatoms that are under 1e-20 a site name no solid, unless the face also holds islands of them, or bare carbon chains.", "crowding": "A fragment's binding weakens as in DFT's layers of it, or of one with the same two or more atoms other than H, and steeply beyond the densest, which a small cell can make too sharp for a large ligand. Any other, and NH3, is raised by the layer's spreading pressure times its van der Waals footprint, and if it's volatile by at most its binding. Any attraction in DFT's layers is left out, unless single atoms gather into islands. A gas with a calculated vapour pressure counts as volatile above 1e-4 Pa, a sharp switch that can itself start or stop the growth. Only this cycle's own layers lend their curves, so another cycle on this face may crowd the same fragment differently. A molecule that may lie on top of the layer takes almost no room, so one that evaporates slowly can pile up past a layer. A metal complex's saddle is raised as its reactants are, and any other by the mean of its two sides. There are no hydrogen bonds between unlike species, so NH3 and H2O are hindered too much. In 5678 of our rev-vdW-DF2 calculations of a fragment or a saddle in a layer of another, made after this rule was chosen, the mean rise was 0.52 eV, and 0.80 eV by this rule, whose mean error was 0.50 eV (77% of the rises' mean size). 40% of those layers were of O, CO, Cl or F, and 75% on pure metals. A full layer can jam, since a step's products need their whole size in it, which can give a false lack of growth. Growth can be very sensitive to those sizes: making one residue 7% smaller cut one cycle's a hundredfold, and giving fragments that differ only in H their own sizes, in place of one, moved some onsets by over 200 K, in several functionals alike. The model also assumes that H crowds only H, that bare metal atoms crowd only each other, that a co-reactant's own O, N, halogen, Si, B, Al or Zn species crowd only each other (but for O beside a halide or oxide precursor), and that all the rest crowd each other. In DFT's layers those groups do crowd each other. The assumption stands in for a real layer's defects and for reactions on top of it, so the groups' amounts can add up to more than a real face holds. One further run has a single group."}, "checks_against_measurements": ["This model missed our pass mark against published processes (70% of each outcome right, and temperatures within 50 K, better than guessing their median and 75% in order). So did an earlier version, whose cases guided its changes. It ran at its own doses, on flat faces, and is fitted to no case, but wasn't built blind to any. Growth counted, self-limited or not, at any temperature that the paper tried, unless one foreign solid stayed favoured. The figures are rev-vdW-DF2's. Its new cases are too few for a pass. Of 6 processes that grew the metal, it grew it in 3, but all of those are just old cases with one more dose. In 6 that grew an oxide or a nitride, it grew no metal, but nothing else either. For 7 precursors, its temperatures of decomposition were a mean 219 K from the published ones (42% of the absolute temperature; +162 K with its sign), or 120 K (23%; +40 K) if their carbon can become graphite, against 85 K for guessing their median. Many of the published ones are only upper bounds, and one is disputed. On the old cases, which are no test of the changes, it grew the metal in 19 of the 24 that did (RPBE in 4, and rev-vdW-DF2 in 2 if every adsorbate crowds every other), and wrongly in 3 of the 11 that didn't. It was off by 78 K (16%; +58 K) in 18 lowest reported temperatures of growth, against 47 K for guessing, and by 267 K (50%; +255 K) in 8 of decomposition, or 126 K (24%; +37 K) with graphite, against 86 K. Temperatures outside 50 to 650 °C count as those ends, and without graphite 9 of the 15 precursors didn't decompose below 650 °C. Most of the processes that grew the metal burn the ligands of Ru, Rh or Ir, and none confirms the model's growth from a chloride, or of a silicide or an aluminide.", "The model also missed our pass mark on published processes for Co, Cu, Ni, Pt, W and four nitrides, with no silicide or aluminide among them. They were listed beforehand, but the model was then changed after runs on closely related cycles, and a few weren't calculated. In rev-vdW-DF2 it grew the metal in 13 of 15 that did (7 if every adsorbate crowds every other, and 4 in RPBE), though two of those were only a Cu precursor's own decomposition. The count stayed at 13 until more of nitrogen's steps were added, which made it 14, but that came after these results had been seen, so the gain is no test. It grew the metal in just 2 of 12 more that had been set aside as poorer tests. It grew a conducting nitride in 2 of 10 that did, and only from 450 °C. Of 28 that gave an oxide, another nitride or nothing, it wrongly grew the conductor in 11 (4 with that crowding), and nothing in 14. With O₂ or O₃ as the only co-reactant, all 12 processes of Co, Cu, Ni and W really gave oxides, but it gave the metal in 7. It was off by a mean 122 K (23% of the absolute temperature; +89 K with its sign) in 11 lowest reported temperatures of growth, most of all on the nitrides, against 79 K for guessing their median. In 11 temperatures of decomposition, many only bounds and none on Cu or Ni, it was off by 264 K (51%; +264 K), or 135 K (26%; +84 K) with graphite, against 66 K. Those figures count as 650 °C the 2 that didn't grow below that, and the 7 that didn't decompose (1 with graphite).", "Against the tabulated enthalpies of 26 whole reactions of 12 precursors (halides, carbonyls and RuO₄), for each molecule of precursor, the mean absolute error was 1.57 eV (47% of the mean size) in rev-vdW-DF2, 1.59 (47%) in r²SCAN+rVV10, 1.94 (57%) in optB88-vdW and 1.76 (52%) in RPBE. Every one was too far uphill in every method, so the methods' spread doesn't show this error. VASP repeated three of them in all but RPBE, and was a further 0.05 to 0.36 eV uphill (2% to 13% of the error). In rev-vdW-DF2, 93 differences between them of over 0.3 eV (5.1 on average) were 15% off, and 95% had the right sign. So rev-vdW-DF2 missed our pass mark (0.5 eV and 15%). For 3 that burn two precursors' ligands, the mean absolute error was 5.53 eV (8.9% of the mean size) in rev-vdW-DF2, 4.46 (7.1%) in r²SCAN+rVV10, 5.67 (9.1%) in optB88-vdW and 4.88 (7.8%) in RPBE. So rev-vdW-DF2 missed our pass mark (the same).", "Against 15 barriers of small molecules on Ru, Rh, Ir and NiAl, derived from measurements (three are those of functionals that match molecular beams, one of them RPBE), the mean absolute error was 0.41 eV (46% of the mean size) in rev-vdW-DF2, 0.50 (55%) in r²SCAN+rVV10, 0.35 (39%) in optB88-vdW and 0.16 (18%) in RPBE. On average rev-vdW-DF2 put the 7 from the gas 0.56 eV (77%) too low, the 5 splittings on the surface 0.29 eV (31%) too low and the 3 recombinations 0.28 eV (22%) too high. In rev-vdW-DF2, 29 differences between them of over 0.2 eV (0.87 on average) were 58% off, and 86% had the right sign. So rev-vdW-DF2 missed our pass mark (0.2 eV and 25%, with differences under 50% off and 85% right in sign). RPBE met it. Trends between faces are barely tested. No measured case had a halogen, a precursor or a large ligand, or was on Mo or a silicide.", "Against 9 binding energies of H, O and small molecules on Ru, Rh and Ir, derived from measurements, the mean absolute error was 0.33 eV (29% of the mean size) in rev-vdW-DF2, 0.49 (43%) in r²SCAN+rVV10, 0.33 (29%) in optB88-vdW and 0.29 (25%) in RPBE. In rev-vdW-DF2, all of them were too strong. RPBE's error is mostly that of NH₃ and two alkanes, which it binds too weakly or not at all. In rev-vdW-DF2, 7 differences between them of over 0.2 eV (0.61 on average) were 25% off, and 100% had the right sign. So rev-vdW-DF2 missed our pass mark (0.2 eV and 25%, with differences under 50% off and 85% right in sign). Trends between faces are barely tested. No measured case had a halogen, a precursor or a large ligand, or was on Mo or a compound."], "this_network": {"fragments": 67, "steps": {"with a saddle": 136, "with no saddle on their lowest proposed path": 5, "with an estimated top": 10, "dropped, since a fragment of theirs falls apart by itself": 2, "left out for want of a value": 1}, "layers": 7, "left_out": ["Mo(NH)F5* + H* → Mo(NH)F4* + HF*"]}, "how_steps_are_given": "Each functional's list is the reaction energy and the barrier (electronic, in eV), and log10 of the rate constant per second at 200, 300 and 400 °C. All are for the bare face, and count from reactants that lie apart, so crowding changes them. A rate is the constant times each reactant's coverage, and a landing's is for one site at its dose's pressure. The bonds and the prefactor are rev-vdW-DF2's, and the prefactor goes with the electronic barrier at 300 °C. The lists of fastest steps rank only scissions, chosen transfers and desorption, and not additions or most other reverse steps, which may be faster.", "cycle": {"simulation": "rev-vdW-DF2's at 625 °C", "outcome": "self-limited growth, off the film's composition", "its last cycle's balance for each Mo atom, to two figures, without traces but with side reactions, which an endless supply of gas can make huge": "63 MoF6(g) + 420 NH3(g) → 0.06 Mo2N(s) + 0.88 MoN(s) + 62 MoF5(g) + 0.24 MoF4(g) + 600 H2(g) + 210 N2(g) + 69 HF(g)", "doubt": "For its gases to leave at 625 °C, the model's crowding has to weaken their binding: MoF5's by at least 1.7 eV and MoF4's by at least 1.5 eV. On a real face they may stay, or react in another way.", "route": "One closed route along that cycle's net flows, for one unit of MoN. Others run beside it, so its net reaction needn't be the balance.", "net": {"reaction": "MoF6(g) + 2 NH3(g) → MoN(s) + 1/2 N2(g) + 6 HF(g)", "electronic energy, and free energy at 200, 300 and 400 °C with each gas at 1 bar, in eV": {"rev-vdW-DF2": [1.98, -0.5, -0.96, -1.43], "r²SCAN+rVV10": [2.36, -0.12, -0.59, -1.05], "optB88-vdW": [2.27, -0.2, -0.67, -1.14], "RPBE": [2.3, -0.17, -0.64, -1.11]}, "agreement": "The functionals agree on the sign at 300 °C, where they differ by up to 0.37 eV, or 52% of its mean size."}, "doses": [{"dose": "MoF6", "sum": "MoF6(g) + 1/2 N* → 1/2 Mo2N(s) + 6 F*", "steps": [{"step": "MoF6(g) → MoF6*", "rev-vdW-DF2": [-3.83, 0.0, 3.7, 3.7, 3.7], "r²SCAN+rVV10": [-5.04, 0.0, 3.7, 3.7, 3.7], "optB88-vdW": [-4.06, 0.0, 3.7, 3.7, 3.7], "RPBE": [-2.58, 0.0, 3.7, 3.7, 3.7]}, {"step": "MoF6* → MoF5* + F*", "rev-vdW-DF2": [-2.26, 0.13, 10.9, 11.1, 11.3], "r²SCAN+rVV10": [-2.28, 0.36, 8.5, 9.1, 9.6], "optB88-vdW": [-2.19, 0.18, 10.3, 10.6, 10.9], "RPBE": [-2.12, 0.43, 7.7, 8.5, 9.0], "bonds_at_the_saddle": "Mo–F 2.68 Å", "log10_prefactor": 12.3}, {"step": "MoF5* → MoF4* + F*", "rev-vdW-DF2": [-0.33, 0.94, 3.6, 5.3, 6.5], "r²SCAN+rVV10": [-0.32, 1.04, 2.5, 4.4, 5.7], "optB88-vdW": [-0.36, 0.9, 4.0, 5.6, 6.8], "RPBE": [-0.28, 0.85, 4.5, 6.1, 7.2], "bonds_at_the_saddle": "Mo–F 3.03 Å", "log10_prefactor": 13.6}, {"step": "MoF4* → MoF3* + F*", "rev-vdW-DF2": [0.27, 0.81, 4.6, 6.1, 7.2], "r²SCAN+rVV10": [0.55, 1.11, 1.4, 3.4, 4.9], "optB88-vdW": [0.32, 0.85, 4.2, 5.7, 6.9], "RPBE": [0.11, 0.72, 5.5, 6.8, 7.8], "bonds_at_the_saddle": "Mo–F 3.35 Å", "log10_prefactor": 13.2}, {"step": "MoF3* → MoF2* + F*", "rev-vdW-DF2": [0.01, 0.5, 7.5, 8.4, 9.1], "r²SCAN+rVV10": [0.06, 0.56, 6.8, 7.9, 8.6], "optB88-vdW": [-0.08, 0.4, 8.6, 9.3, 9.8], "RPBE": [0.0, 0.54, 7.0, 8.0, 8.7], "bonds_at_the_saddle": "Mo–F 3.60 Å", "log10_prefactor": 12.8}, {"step": "MoF2* → MoF* + F*", "rev-vdW-DF2": [0.26, 0.69, 6.5, 7.8, 8.7], "r²SCAN+rVV10": [0.34, 0.76, 5.7, 7.1, 8.1], "optB88-vdW": [0.31, 0.74, 6.0, 7.3, 8.3], "RPBE": [0.02, 0.51, 8.4, 9.4, 10.0], "bonds_at_the_saddle": "Mo–F 2.72 Å", "log10_prefactor": 13.8}, {"step": "MoF* + N* → MoNF*", "rev-vdW-DF2": [-0.24, 0.75, 4.5, 5.9, 6.9], "r²SCAN+rVV10": [-0.4, 0.67, 5.3, 6.5, 7.4], "optB88-vdW": [-0.27, 0.68, 5.3, 6.5, 7.4], "RPBE": [-0.33, 0.54, 6.7, 7.7, 8.4], "bonds_at_the_saddle": "Mo–N 2.58 Å", "log10_prefactor": 12.5}, {"step": "MoNF* → MoN* + F*", "rev-vdW-DF2": [0.73, 1.2, 0.2, 2.5, 4.0], "r²SCAN+rVV10": [0.76, 1.29, -0.7, 1.7, 3.4], "optB88-vdW": [0.69, 1.16, 0.7, 2.8, 4.3], "RPBE": [0.84, 1.42, -2.0, 0.6, 2.4], "bonds_at_the_saddle": "Mo–F 2.85 Å", "log10_prefactor": 13.0}, {"step": "MoN* → MoN(s), as at a kink, with no saddle by assumption", "reaction_energy_eV": {"rev-vdW-DF2": -1.64, "r²SCAN+rVV10": -1.71, "optB88-vdW": -1.57, "RPBE": -1.44}}, {"step": "2 MoN(s) → Mo2N(s) + N*", "times": "1/2", "reaction_energy_eV": {"rev-vdW-DF2": -0.16, "r²SCAN+rVV10": -0.08, "optB88-vdW": -0.11, "RPBE": -0.35}}]}, {"dose": "NH3", "sum": "1/2 Mo2N(s) + 2 NH3(g) + 6 F* → MoN(s) + 1/2 N2(g) + 6 HF(g) + 1/2 N*", "steps": [{"step": "NH3(g) → NH3*", "times": "2", "rev-vdW-DF2": [-1.28, 0.0, 5.3, 5.2, 5.2], "r²SCAN+rVV10": [-1.35, 0.0, 5.3, 5.2, 5.2], "optB88-vdW": [-1.3, 0.0, 5.3, 5.2, 5.2], "RPBE": [-0.73, 0.0, 5.3, 5.2, 5.2]}, {"step": "NH3* → NH2* + H*", "times": "2", "rev-vdW-DF2": [-0.25, 1.12, 2.8, 4.5, 5.7], "r²SCAN+rVV10": [-0.26, 1.17, 2.3, 4.1, 5.3], "optB88-vdW": [-0.2, 1.15, 2.4, 4.2, 5.4], "RPBE": [-0.05, 1.24, 1.5, 3.4, 4.8], "bonds_at_the_saddle": "N–H 1.48 Å", "log10_prefactor": 14.3}, {"step": "NH2* → NH* + H*", "times": "2", "rev-vdW-DF2": [-0.28, 1.1, 2.9, 4.7, 6.0], "r²SCAN+rVV10": [-0.14, 1.23, 1.5, 3.5, 5.0], "optB88-vdW": [-0.21, 1.15, 2.4, 4.3, 5.6], "RPBE": [-0.09, 1.25, 1.4, 3.4, 4.9], "bonds_at_the_saddle": "N–H 1.34 Å", "log10_prefactor": 14.4}, {"step": "NH* → H* + N*", "times": "2", "rev-vdW-DF2": [-0.07, 1.09, 2.9, 4.7, 6.0], "r²SCAN+rVV10": [-0.04, 1.09, 2.9, 4.7, 5.9], "optB88-vdW": [-0.01, 1.12, 2.5, 4.4, 5.7], "RPBE": [0.01, 1.11, 2.6, 4.5, 5.8], "bonds_at_the_saddle": "N–H 1.45 Å", "log10_prefactor": 14.3}, {"step": "Mo2N(s) + N* → 2 MoN(s)", "times": "1/2", "reaction_energy_eV": {"rev-vdW-DF2": 0.16, "r²SCAN+rVV10": 0.08, "optB88-vdW": 0.11, "RPBE": 0.35}}, {"step": "F* + H* → HF*", "times": "6", "rev-vdW-DF2": [1.42, 1.48, -2.5, 0.4, 2.3], "r²SCAN+rVV10": [1.52, 1.58, -3.5, -0.4, 1.6], "optB88-vdW": [1.44, 1.52, -2.7, 0.2, 2.1], "RPBE": [1.35, 1.49, -2.3, 0.4, 2.3], "bonds_at_the_saddle": "F–H 1.16 Å", "log10_prefactor": 13.5}, {"step": "HF* → HF(g)", "times": "6", "rev-vdW-DF2": [0.49, 0.49, 9.5, 10.4, 11.0], "r²SCAN+rVV10": [0.6, 0.6, 8.4, 9.5, 10.2], "optB88-vdW": [0.5, 0.5, 9.5, 10.4, 10.9], "RPBE": [0.15, 0.15, 13.0, 13.1, 13.1], "log10_prefactor": 14.7}, {"step": "2 N* → N2*", "times": "1/2", "rev-vdW-DF2": [1.16, 2.63, -15.4, -10.5, -7.1], "r²SCAN+rVV10": [1.11, 2.58, -14.9, -10.0, -6.7], "optB88-vdW": [1.17, 2.56, -14.7, -9.9, -6.6], "RPBE": [1.05, 2.5, -14.0, -9.3, -6.1], "bonds_at_the_saddle": "N–N 2.15 Å", "log10_prefactor": 12.6}, {"step": "N2* → N2(g)", "times": "1/2", "rev-vdW-DF2": [1.45, 1.45, 1.8, 4.4, 6.2], "r²SCAN+rVV10": [1.52, 1.52, 1.1, 3.8, 5.7], "optB88-vdW": [1.38, 1.38, 2.6, 5.0, 6.8], "RPBE": [0.55, 0.55, 11.4, 12.3, 12.9], "log10_prefactor": 17.1}]}]}, "competing_reactions": {"fastest_steps_of_each_reactant_and_ligand": {"MoF6*": [{"step": "MoF6* → MoF5* + F*", "values": "as above"}, {"step": "MoF6* + H* → MoF5* + HF*", "rev-vdW-DF2": [-0.84, 1.02, -1.6, 0.5, 2.0], "r²SCAN+rVV10": [-0.76, 1.42, -5.9, -3.0, -1.0], "optB88-vdW": [-0.75, 1.04, -1.9, 0.3, 1.8], "RPBE": [-0.77, 1.28, -4.5, -1.9, 0.0], "bonds_at_the_saddle": "Mo–F 1.97 Å, F–H 1.58 Å", "log10_prefactor": 9.4}, {"step": "MoF6* → MoF6(g)", "rev-vdW-DF2": [3.83, 3.83, -23.6, -16.6, -11.8], "r²SCAN+rVV10": [5.04, 5.04, -36.4, -27.2, -20.8], "optB88-vdW": [4.06, 4.06, -26.0, -18.6, -13.4], "RPBE": [2.58, 2.58, -10.2, -5.6, -2.4], "log10_prefactor": 17.1}], "NH3*": [{"step": "NH3* + NH* → 2 NH2*", "rev-vdW-DF2": [0.03, 0.74, 5.2, 6.3, 7.1], "r²SCAN+rVV10": [-0.11, 0.61, 6.5, 7.4, 8.0], "optB88-vdW": [0.01, 0.73, 5.3, 6.4, 7.2], "RPBE": [0.04, 0.69, 5.6, 6.7, 7.4], "bonds_at_the_saddle": "N–H 1.39 Å, N–H 1.22 Å", "log10_prefactor": 12.8}, {"step": "NH3* + N* → NH2* + NH*", "rev-vdW-DF2": [-0.19, 0.85, 4.3, 5.6, 6.5], "r²SCAN+rVV10": [-0.21, 0.8, 4.8, 6.0, 6.9], "optB88-vdW": [-0.2, 0.87, 4.0, 5.3, 6.3], "RPBE": [-0.06, 0.88, 3.9, 5.3, 6.2], "bonds_at_the_saddle": "N–H 1.20 Å, N–H 1.45 Å", "log10_prefactor": 13.0}, {"step": "NH3* → NH3(g)", "rev-vdW-DF2": [1.28, 1.28, 2.6, 4.8, 6.3], "r²SCAN+rVV10": [1.35, 1.35, 1.9, 4.2, 5.7], "optB88-vdW": [1.3, 1.3, 2.5, 4.7, 6.2], "RPBE": [0.73, 0.73, 8.5, 9.7, 10.4], "log10_prefactor": 16.1}, {"step": "NH3* → NH2* + H*", "values": "as above"}]}, "the_precursor_alone": {"about": "One dose and purge of the precursor on the clean face at 400 °C, in rev-vdW-DF2's simulation.", "gases_given_off_less_taken_up_per_nm2": {"MoF6(g)": -11, "MoF5(g)": 11}, "left_on_each_nm2": {"F*": 11, "N*": 5.0}, "doubt": "For its gases to leave at 400 °C, the model's crowding has to weaken their binding: MoF5's by at least 2.6 eV. On a real face they may stay, or react in another way.", "one_of_its_routes": "MoF6(g) → MoF5(g) + F*", "steps": [{"step": "MoF6(g) → MoF6*", "values": "as above"}, {"step": "MoF6* → MoF5* + F*", "values": "as above"}, {"step": "MoF5* → MoF5(g)", "rev-vdW-DF2": [5.48, 5.48, -37.7, -27.7, -20.7], "r²SCAN+rVV10": [6.39, 6.39, -47.5, -35.8, -27.6], "optB88-vdW": [5.56, 5.56, -38.6, -28.5, -21.4], "RPBE": [3.96, 3.96, -21.5, -14.4, -9.4], "log10_prefactor": 20.4}]}, "by_thermodynamics": {"about": "Each reactant's most favourable overall reaction by itself or with the film, whatever its rate, among the calculated solids and this network's gases, by rev-vdW-DF2's free energy at 300 °C.", "MoF6": "none", "NH3": {"reaction": "Mo2N(s) + NH3(g) → 2 MoN(s) + 3/2 H2(g)", "electronic energy, and free energy at 200, 300 and 400 °C with each gas at 1 bar, in eV": {"rev-vdW-DF2": [-0.3, -0.66, -0.67, -0.69], "r²SCAN+rVV10": [-0.24, -0.6, -0.61, -0.63], "optB88-vdW": [-0.39, -0.75, -0.76, -0.78], "RPBE": [0.36, 0.0, -0.01, -0.03]}, "agreement": "The functionals agree on the sign at 300 °C, where they differ by up to 0.75 eV, or 146% of its mean size."}}, "decomposition_in_the_gas": {"method": "Single points in Gaussian bases in our DFT code, on PBE0-D3(BJ) structures, for the single steps that a search with the learned potential OrbMol-v2 found likeliest. Saddles have transition-state theory's rates, and bonds that break without one a ceiling, from rejoining at every collision. The rates are for 10 Pa of the vapour in 100 Pa of N2, and are forward ones alone, so less is lost where the products rejoin. Surfaces, chains and routes of several steps aren't counted, and can be far faster. Against 5 measured rates of silanes' and aluminium alkyls' eliminations at high pressure, the rates were off by a mean factor of 18.1 in ωB97M-V, 19.8 in PBE0-D3(BJ) and 86.0 in r²SCAN-D4. As free-energy barriers, in ωB97M-V, 8 differences between them of over 0.2 eV (0.68 on average) were 29% off, and 100% had the right sign. So ωB97M-V missed our pass mark (tenfold, with differences under 50% off and 85% right in sign). No transition metal's rate was checked, nor the slowing at low pressure. These rates aren't in the simulation.", "MoF6": {"fastest_at_400_°C": "MoF6 → MoF5 + F", "log10 of a ceiling on the calculated channels' forward rate per second at 200, 300 and 400 °C": {"ωB97M-V": [-19.4, -12.8, -8.2], "PBE0-D3(BJ)": [-20.0, -13.2, -8.6], "r²SCAN-D4": [-26.0, -18.2, -12.8], "ωB97M(2)": [-21.4, -14.5, -9.6], "CCSD(T)": [-19.9, -13.2, -8.6]}}, "NH3": {"fastest_at_400_°C": "NH3 → NH2 + H", "log10 of a ceiling on the calculated channels' forward rate per second at 200, 300 and 400 °C": {"ωB97M-V": [-38.2, -29.6, -23.6], "PBE0-D3(BJ)": [-36.8, -28.6, -22.7], "r²SCAN-D4": [-36.3, -28.1, -22.3], "ωB97M(2)": [-38.4, -29.8, -23.8], "CCSD(T)": [-37.9, -29.4, -23.5]}}}}, "simulated_growth": {"about": "Simulated every 25 °C. Growth is the metal's atoms a nm² in the last cycle, and counts from 0.15. It's unlimited, as in chemical vapour deposition, if it's over 30 or if a dose of the precursor by itself still deposits over a quarter as much after 200 to 1,900 s of it, on the shared steps, which lack any traps or routes that this cycle's add. That deposit may then still be changing, by tenfold or more. What one reactant deposits otherwise is named at about that share, and etching is a net loss of the metal. Such rates assume an endless supply of gas. Self-limited growth needn't be saturated, since the cycle may clear the residues that stop a reactant by itself. A window is where growth is self-limited, the metal's share of the deposit is within 9 at.% of the film's, the precursor doesn't go on depositing with its residues, and no foreign solid is named. One is named only if it's favoured at the end of every dose (in unlimited growth, of the precursor's), among the elements and the incomplete set of compounds, nearly all binary, that were calculated. The face also has to hold over one atom a nm² of each of its foreign elements, even if only in whole ligands, so a solid may be favoured within a window too. Of several, the one that gains most for each of its atoms is named, though another may be more stable. Where the cycles swing, and no solid passes that test in all of them, one that passes it in over half of them is named. All four functionals put every checked deposition from a halide, a carbonyl or RuO4 too far uphill, by about half of its enthalpy's mean size, so a lack of growth, or etching, may be false even where they agree.", "doubt": "On a nitride the model has only some of the states through which a real cycle may run, and the metal has to lose its halogens and organic ligands before it joins the film. That can decide the outcome, so a lack of growth may be false. In rev-vdW-DF2 a deposit of another composition grows at 625 to 650 °C, which doesn't count as the film. At 625 °C the solids gain 0.94 N for each Mo. Near or below the simulated amounts of N*, DFT's layers rebuild the face or react, so their saturation is unsure, and a real face may go on reacting.", "rev-vdW-DF2": {"outcomes": {"50 to 175 °C": "no growth of Mo2N", "200 to 250 °C": "no growth of Mo2N, with solid MoF3 favoured", "275 to 600 °C": "no growth of Mo2N", "625 to 650 °C": "self-limited growth, off the film's composition"}, "°C": [100, 150, 200, 250, 300, 350, 400], "Mo in a cycle": [0, 0, 0, 0, 0, 0, 0], "N in a cycle": [0, 0, 0, 0, 0, 0, 0], "Mo from the precursor alone": [0, 0, 0, 0, 0, 0, 0], "still_changing_in_the_last_cycle": "50 °C", "at_400_°C_where_the_cycles_give_no_growth": {"left_on_each_nm2": {"N*": 11, "F*": 11}}}, "r²SCAN+rVV10": {"outcomes": {"50 to 100 °C": "no growth of Mo2N", "125 to 400 °C": "no growth of Mo2N, with solid MoF3 favoured", "425 to 650 °C": "no growth of Mo2N"}, "°C": [100, 150, 200, 250, 300, 350, 400], "Mo in a cycle": [0, 0, 0, 0, 0, 0, 0], "N in a cycle": [0, 0, 0, 0, 0, 0, 0], "Mo from the precursor alone": [0, 0, 0, 0, 0, 0, 0], "still_changing_in_the_last_cycle": "75 °C", "at_400_°C_where_the_cycles_give_no_growth": {"left_on_each_nm2": {"F*": 12, "N*": 11}}}, "optB88-vdW": {"outcomes": {"50 °C": "no growth of Mo2N; a dose converts or removes nearly all of the main solid within reach, so the amounts may depend on that assumed depth", "75 to 150 °C": "no growth of Mo2N", "175 to 325 °C": "no growth of Mo2N, with solid MoF3 favoured", "350 to 600 °C": "no growth of Mo2N", "625 to 650 °C": "self-limited growth, off the film's composition"}, "°C": [100, 150, 200, 250, 300, 350, 400], "Mo in a cycle": [0, 0, 0, 0, 0, 0, 0], "N in a cycle": [0, 0, 0, 0, 0, 0, 0], "Mo from the precursor alone": [0, 0, 0, 0, 0, 0, 0], "still_changing_in_the_last_cycle": "50 °C", "at_400_°C_where_the_cycles_give_no_growth": {"left_on_each_nm2": {"N*": 11, "F*": 11}}}, "RPBE": {"outcomes": {"50 to 125 °C": "no growth of Mo2N, with solid MoF3 favoured", "150 to 400 °C": "no growth of Mo2N", "425 to 625 °C": "etching", "650 °C": "self-limited growth, off the film's composition"}, "°C": [100, 150, 200, 250, 300, 350, 400], "Mo in a cycle": [0, 0, 0, 0, 0, 0, -0.054], "N in a cycle": [0, 0.0054, 0.0089, 0.014, 0.028, 0.017, 0], "Mo from the precursor alone": [0, 0, 0, 0, 0, 0, 0], "still_changing_in_the_last_cycle": "325 and 425 °C", "at_400_°C_where_the_cycles_give_no_growth": {"left_on_each_nm2": {"F*": 11, "N*": 6.6}}}, "rev-vdW-DF2, if every adsorbate crowds every other": {"50 to 400 °C": "no growth of Mo2N, with solid MoF3 favoured", "425 to 650 °C": "no growth of Mo2N"}, "rev-vdW-DF2, if a metal atom can join or leave the film with one halogen, as at a kink": {"50 to 175 °C": "no growth of Mo2N", "200 to 250 °C": "no growth of Mo2N, with solid MoF3 favoured", "275 to 300 °C": "no growth of Mo2N", "325 to 575 °C": "etching", "600 °C": "no growth of Mo2N", "625 to 650 °C": "etching"}}, "one_simulated_cycle": {"about": "Cycle 11 of rev-vdW-DF2's simulation at 625 °C, on each nm². Only the largest amounts are given.", "doses": [{"dose": "MoF6", "gases_given_off_less_taken_up": {"MoF6(g)": -11, "MoF5(g)": 10, "N2(g)": 0.28, "MoF4(g)": 0.04}, "left_after_its_purge": {"F*": 12, "N*": 5.6}, "change_in_solids": {"MoN(s)": -1.3, "Mo2N(s)": 0.72}}, {"dose": "NH3", "gases_given_off_less_taken_up": {"H2(g)": 100, "NH3(g)": -72, "N2(g)": 36, "HF(g)": 12}, "left_after_its_purge": {"N*": 5.7, "F*": 0.33}, "change_in_solids": {"MoN(s)": 1.4, "Mo2N(s)": -0.71}}]}, "simulated_window_up_to_400_°C": {"rev-vdW-DF2": "none", "r²SCAN+rVV10": "none", "optB88-vdW": "none", "RPBE": "none", "agreement": "No functional has one.", "rev-vdW-DF2, if every adsorbate crowds every other": "none", "rev-vdW-DF2, if the steps whose tops weren't found have no barrier": "none", "rev-vdW-DF2, if a metal atom can join or leave the film with one halogen, as at a kink": "none"}}